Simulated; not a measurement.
{"series": "Adatoms at a close-packed step of fcc Co(100)", "what_changes": "the adatom", "about": "These values are gathered from the members' own records, and the series may have further members that aren't given here. A pair of members is compared in the methods that have both. The methods disagree on it if two put it in opposite orders, each by more than any stated margin, and it's otherwise too close to tell if one is within that margin. Signs are counted likewise. A percentage is null where the mean size is within the margin. Agreement between methods doesn't show that they're right.", "quantities": [{"quantity": "barrier for hopping along the step's foot, in eV", "methods_and_checks": ["Plane-wave PAW in the DFT code. Sites and paths were searched on a learned potential that was corrected to each member's first method, and were converged in every semilocal one, while any hybrid's values are single points. The steps lie only four to six rows apart, and wider terraces weren't tried. That, the slab's thinness and its k-mesh can each move a small value by a large part of itself. A barrier for hopping is the highest saddle on the lowest route that was found from the adatom's lowest site to a copy of it, less that site's energy. Against 5 measured barriers along steps, r²SCAN+rVV10's median error is 35% (0.27 eV), and against 10 measured Ehrlich–Schwoebel barriers it is 0.15 eV (120% of their mean size), with 0.68 eV the worst. PBEsol's are 39% and 136%, and RPBE's 30% and 98%. Always guessing the median measured value would err by 18% and 0.05 eV (44%), so both miss our marks. It was noticed afterwards that one measured descent probably counts from a trap at the step's brink. Counted so, r²SCAN+rVV10's median error falls to 0.10 eV (85%), which still misses. Real steps have kinks, at which descent can be easier."], "members": [{"member": "Mg", "note": "Its own record lists a doubt.", "RPBE": 0.157, "r²SCAN+rVV10": 0.203}, {"member": "Al", "note": "Its own record lists a doubt.", "RPBE": 0.32, "r²SCAN+rVV10": 0.349}, {"member": "Ti", "RPBE": 0.186, "r²SCAN+rVV10": 0.118}, {"member": "Cr", "note": "Its own record lists a doubt.", "RPBE": 0.192}, {"member": "Fe", "RPBE": 0.292, "r²SCAN+rVV10": 0.334}, {"member": "Co", "RPBE": 0.347, "r²SCAN+rVV10": 0.347}, {"member": "Ni", "RPBE": 0.301, "r²SCAN+rVV10": 0.349}, {"member": "Cu", "RPBE": 0.254, "r²SCAN+rVV10": 0.334}, {"member": "Zn", "RPBE": 0.231, "r²SCAN+rVV10": 0.346}, {"member": "Zr", "RPBE": 0.152, "r²SCAN+rVV10": 0.093}, {"member": "Nb", "note": "Its own record lists a doubt, and the adatom is only metastable on the surface.", "RPBE": 0.24, "r²SCAN+rVV10": 0.222}, {"member": "Mo", "note": "Its own record lists a doubt, and the adatom is only metastable on the surface.", "RPBE": 0.271, "r²SCAN+rVV10": 0.329}, {"member": "Ru", "note": "Its own record lists a doubt, and the adatom is only metastable on the surface.", "RPBE": 0.313, "r²SCAN+rVV10": 0.311}, {"member": "Pd", "RPBE": 0.225, "r²SCAN+rVV10": 0.272}, {"member": "Ag", "RPBE": 0.133, "r²SCAN+rVV10": 0.171}, {"member": "In", "note": "Its own record lists a doubt.", "RPBE": 0.133, "r²SCAN+rVV10": 0.17}, {"member": "Sn", "RPBE": 0.206, "r²SCAN+rVV10": 0.236}, {"member": "Sb", "RPBE": 0.304, "r²SCAN+rVV10": 0.281}, {"member": "Hf", "note": "Its own record lists a doubt, and the adatom is only metastable on the surface.", "RPBE": 0.202, "r²SCAN+rVV10": 0.171}, {"member": "Ta", "note": "Its own record lists a doubt, and the adatom is only metastable on the surface.", "RPBE": 0.294, "r²SCAN+rVV10": 0.313}, {"member": "Ir", "note": "Its own record lists a doubt, and the adatom is only metastable on the surface.", "RPBE": 0.383, "r²SCAN+rVV10": 0.499}, {"member": "Au", "RPBE": 0.161, "r²SCAN+rVV10": 0.185}, {"member": "Bi", "note": "Its own record lists a doubt.", "RPBE": 0.239, "r²SCAN+rVV10": 0.212}], "agreement": {"margin": 0.02, "r²SCAN+rVV10 against RPBE": {"on_each_member's_sign": {"agree": 22, "disagree": 0}, "on_each_pair's_order": {"agree": 157, "disagree": 14, "too_close_to_tell": 60}, "mean_difference": 0.0228, "mean_absolute_difference_as_percent_of_the_mean_size": 17.9, "mean_absolute_difference_in_changes_between_members_as_percent_of_their_mean_size": 66.3}}}, {"quantity": "energy at the step's foot, from the terrace, in eV", "methods_and_checks": ["Plane-wave PAW in the DFT code. Sites and paths were searched on a learned potential that was corrected to each member's first method, and were converged in every semilocal one, while any hybrid's values are single points. The steps lie only four to six rows apart, and wider terraces weren't tried. That, the slab's thinness and its k-mesh can each move a small value by a large part of itself. It is negative where the step's foot binds the adatom more strongly than the terrace does. It wasn't checked against measurements."], "members": [{"member": "Mg", "note": "Its own record lists a doubt.", "RPBE": -0.457, "r²SCAN+rVV10": -0.68}, {"member": "Al", "note": "Its own record lists a doubt.", "RPBE": -0.491, "r²SCAN+rVV10": -0.743}, {"member": "Ti", "RPBE": -0.436, "r²SCAN+rVV10": -0.739}, {"member": "Cr", "note": "Its own record lists a doubt.", "RPBE": -0.488}, {"member": "Fe", "RPBE": -0.352, "r²SCAN+rVV10": -0.748}, {"member": "Co", "RPBE": -0.285, "r²SCAN+rVV10": -0.616}, {"member": "Ni", "RPBE": -0.367, "r²SCAN+rVV10": -0.652}, {"member": "Cu", "RPBE": -0.359, "r²SCAN+rVV10": -0.666}, {"member": "Zn", "RPBE": -0.333, "r²SCAN+rVV10": -0.611}, {"member": "Zr", "RPBE": -0.519, "r²SCAN+rVV10": -0.891}, {"member": "Nb", "note": "Its own record lists a doubt, and the adatom is only metastable on the surface.", "RPBE": -0.44, "r²SCAN+rVV10": -0.828}, {"member": "Mo", "note": "Its own record lists a doubt, and the adatom is only metastable on the surface.", "RPBE": -0.388, "r²SCAN+rVV10": -0.872}, {"member": "Ru", "note": "Its own record lists a doubt, and the adatom is only metastable on the surface.", "RPBE": -0.317, "r²SCAN+rVV10": -0.653}, {"member": "Pd", "RPBE": -0.308, "r²SCAN+rVV10": -0.546}, {"member": "Ag", "RPBE": -0.241, "r²SCAN+rVV10": -0.535}, {"member": "In", "note": "Its own record lists a doubt.", "RPBE": -0.338, "r²SCAN+rVV10": -0.613}, {"member": "Sn", "RPBE": -0.372, "r²SCAN+rVV10": -0.652}, {"member": "Sb", "RPBE": -0.271, "r²SCAN+rVV10": -0.52}, {"member": "Hf", "note": "Its own record lists a doubt, and the adatom is only metastable on the surface.", "RPBE": -0.552, "r²SCAN+rVV10": -0.97}, {"member": "Ta", "note": "Its own record lists a doubt, and the adatom is only metastable on the surface.", "RPBE": -0.489, "r²SCAN+rVV10": -0.942}, {"member": "Ir", "note": "Its own record lists a doubt, and the adatom is only metastable on the surface.", "RPBE": -0.272, "r²SCAN+rVV10": -0.569}, {"member": "Au", "RPBE": -0.181, "r²SCAN+rVV10": -0.479}, {"member": "Bi", "note": "Its own record lists a doubt.", "RPBE": -0.262, "r²SCAN+rVV10": -0.527}], "agreement": {"margin": 0.02, "r²SCAN+rVV10 against RPBE": {"on_each_member's_sign": {"agree": 22, "disagree": 0}, "on_each_pair's_order": {"agree": 186, "disagree": 11, "too_close_to_tell": 34}, "mean_difference": -0.319, "mean_absolute_difference_as_percent_of_the_mean_size": 87.4, "mean_absolute_difference_in_changes_between_members_as_percent_of_their_mean_size": 69.6}}}, {"quantity": "adsorption energy at the step's foot, in eV", "methods_and_checks": ["Plane-wave PAW in the DFT code. Sites and paths were searched on a learned potential that was corrected to each member's first method, and were converged in every semilocal one, while any hybrid's values are single points. The steps lie only four to six rows apart, and wider terraces weren't tried. That, the slab's thinness and its k-mesh can each move a small value by a large part of itself. An adsorption energy is from the clean slab and the free atom, and is negative where the atom binds. Against 26 measured adsorption energies of metal atoms, nearly all on metals, r²SCAN+rVV10's median error is 26% (0.53 eV; always guessing the measured median gives 15%), and it binds too strongly in 21. That misses our mark of 10%."], "members": [{"member": "Mg", "note": "Its own record lists a doubt.", "RPBE": -2.052, "r²SCAN+rVV10": -2.702}, {"member": "Al", "note": "Its own record lists a doubt.", "RPBE": -4.007, "r²SCAN+rVV10": -4.684}, {"member": "Ti", "RPBE": -5.314, "r²SCAN+rVV10": -5.25}, {"member": "Cr", "note": "Its own record lists a doubt.", "RPBE": -2.993}, {"member": "Fe", "RPBE": -4.087, "r²SCAN+rVV10": -4.764}, {"member": "Co", "RPBE": -4.015, "r²SCAN+rVV10": -4.561}, {"member": "Ni", "RPBE": -3.97, "r²SCAN+rVV10": -4.493}, {"member": "Cu", "RPBE": -3.047, "r²SCAN+rVV10": -4.019}, {"member": "Zn", "RPBE": -1.397, "r²SCAN+rVV10": -2.308}, {"member": "Zr", "RPBE": -6.285, "r²SCAN+rVV10": -6.458}, {"member": "Nb", "note": "Its own record lists a doubt, and the adatom is only metastable on the surface.", "RPBE": -5.845, "r²SCAN+rVV10": -5.825}, {"member": "Mo", "note": "Its own record lists a doubt, and the adatom is only metastable on the surface.", "RPBE": -4.045, "r²SCAN+rVV10": -3.937}, {"member": "Ru", "note": "Its own record lists a doubt, and the adatom is only metastable on the surface.", "RPBE": -4.998, "r²SCAN+rVV10": -5.739}, {"member": "Pd", "RPBE": -3.518, "r²SCAN+rVV10": -4.67}, {"member": "Ag", "RPBE": -2.288, "r²SCAN+rVV10": -3.266}, {"member": "In", "note": "Its own record lists a doubt.", "RPBE": -2.877, "r²SCAN+rVV10": -3.734}, {"member": "Sn", "RPBE": -4.058, "r²SCAN+rVV10": -4.889}, {"member": "Sb", "RPBE": -3.968, "r²SCAN+rVV10": -4.688}, {"member": "Hf", "note": "Its own record lists a doubt, and the adatom is only metastable on the surface.", "RPBE": -6.308, "r²SCAN+rVV10": -6.891}, {"member": "Ta", "note": "Its own record lists a doubt, and the adatom is only metastable on the surface.", "RPBE": -6.743, "r²SCAN+rVV10": -7.071}, {"member": "Ir", "note": "Its own record lists a doubt, and the adatom is only metastable on the surface.", "RPBE": -5.909, "r²SCAN+rVV10": -6.785}, {"member": "Au", "RPBE": -3.04, "r²SCAN+rVV10": -4.195}, {"member": "Bi", "note": "Its own record lists a doubt.", "RPBE": -3.579, "r²SCAN+rVV10": -4.199}], "agreement": {"margin": 0.02, "r²SCAN+rVV10 against RPBE": {"on_each_member's_sign": {"agree": 22, "disagree": 0}, "on_each_pair's_order": {"agree": 208, "disagree": 15, "too_close_to_tell": 8}, "mean_difference": -0.626, "mean_absolute_difference_as_percent_of_the_mean_size": 15.5, "mean_absolute_difference_in_changes_between_members_as_percent_of_their_mean_size": 24.7}}}, {"quantity": "Ehrlich–Schwoebel barrier, by a hop, in eV", "methods_and_checks": ["Plane-wave PAW in the DFT code. Sites and paths were searched on a learned potential that was corrected to each member's first method, and were converged in every semilocal one, while any hybrid's values are single points. The steps lie only four to six rows apart, and wider terraces weren't tried. That, the slab's thinness and its k-mesh can each move a small value by a large part of itself. An Ehrlich–Schwoebel barrier is the descent's saddle less that of the terrace's hop. Against 5 measured barriers along steps, r²SCAN+rVV10's median error is 35% (0.27 eV), and against 10 measured Ehrlich–Schwoebel barriers it is 0.15 eV (120% of their mean size), with 0.68 eV the worst. PBEsol's are 39% and 136%, and RPBE's 30% and 98%. Always guessing the median measured value would err by 18% and 0.05 eV (44%), so both miss our marks. It was noticed afterwards that one measured descent probably counts from a trap at the step's brink. Counted so, r²SCAN+rVV10's median error falls to 0.10 eV (85%), which still misses. Real steps have kinks, at which descent can be easier."], "members": [{"member": "Al", "note": "Its own record lists a doubt.", "RPBE": 0.328, "r²SCAN+rVV10": 0.252}, {"member": "Ti", "RPBE": 0.634, "r²SCAN+rVV10": 0.483}, {"member": "Cr", "note": "Its own record lists a doubt.", "RPBE": 0.362}, {"member": "Fe", "RPBE": 0.466, "r²SCAN+rVV10": 0.366}, {"member": "Co", "RPBE": 0.412, "r²SCAN+rVV10": 0.289}, {"member": "Ni", "RPBE": 0.3, "r²SCAN+rVV10": 0.202}, {"member": "Cu", "RPBE": 0.218, "r²SCAN+rVV10": 0.234}, {"member": "Zn", "RPBE": 0.115, "r²SCAN+rVV10": 0.09}, {"member": "Zr", "RPBE": 0.761, "r²SCAN+rVV10": 0.606}, {"member": "Nb", "note": "Its own record lists a doubt, and the adatom is only metastable on the surface.", "RPBE": 0.715, "r²SCAN+rVV10": 0.45}, {"member": "Mo", "note": "Its own record lists a doubt, and the adatom is only metastable on the surface.", "RPBE": 0.524, "r²SCAN+rVV10": 0.277}, {"member": "Ru", "note": "Its own record lists a doubt, and the adatom is only metastable on the surface.", "RPBE": 0.507, "r²SCAN+rVV10": 0.447}, {"member": "Pd", "RPBE": 0.294, "r²SCAN+rVV10": 0.229}, {"member": "Ag", "RPBE": 0.189, "r²SCAN+rVV10": 0.235}, {"member": "In", "note": "Its own record lists a doubt.", "RPBE": 0.193, "r²SCAN+rVV10": 0.172}, {"member": "Sn", "RPBE": 0.309, "r²SCAN+rVV10": 0.257}, {"member": "Sb", "RPBE": 0.325, "r²SCAN+rVV10": 0.221}, {"member": "Hf", "note": "Its own record lists a doubt, and the adatom is only metastable on the surface.", "RPBE": 0.808, "r²SCAN+rVV10": 0.67}, {"member": "Ta", "note": "Its own record lists a doubt, and the adatom is only metastable on the surface.", "RPBE": 0.824, "r²SCAN+rVV10": 0.635}, {"member": "Ir", "note": "Its own record lists a doubt, and the adatom is only metastable on the surface.", "RPBE": 0.444, "r²SCAN+rVV10": 0.37}, {"member": "Au", "RPBE": 0.1, "r²SCAN+rVV10": 0.12}, {"member": "Bi", "note": "Its own record lists a doubt.", "RPBE": 0.33, "r²SCAN+rVV10": 0.217}], "agreement": {"margin": 0.02, "r²SCAN+rVV10 against RPBE": {"on_each_member's_sign": {"agree": 21, "disagree": 0}, "on_each_pair's_order": {"agree": 175, "disagree": 6, "too_close_to_tell": 29}, "mean_difference": -0.094, "mean_absolute_difference_as_percent_of_the_mean_size": 24.3, "mean_absolute_difference_in_changes_between_members_as_percent_of_their_mean_size": 36.2}}}, {"quantity": "Ehrlich–Schwoebel barrier, by exchange, in eV", "methods_and_checks": ["Plane-wave PAW in the DFT code. Sites and paths were searched on a learned potential that was corrected to each member's first method, and were converged in every semilocal one, while any hybrid's values are single points. The steps lie only four to six rows apart, and wider terraces weren't tried. That, the slab's thinness and its k-mesh can each move a small value by a large part of itself. An Ehrlich–Schwoebel barrier is the descent's saddle less that of the terrace's hop. Against 5 measured barriers along steps, r²SCAN+rVV10's median error is 35% (0.27 eV), and against 10 measured Ehrlich–Schwoebel barriers it is 0.15 eV (120% of their mean size), with 0.68 eV the worst. PBEsol's are 39% and 136%, and RPBE's 30% and 98%. Always guessing the median measured value would err by 18% and 0.05 eV (44%), so both miss our marks. It was noticed afterwards that one measured descent probably counts from a trap at the step's brink. Counted so, r²SCAN+rVV10's median error falls to 0.10 eV (85%), which still misses. Real steps have kinks, at which descent can be easier."], "members": [{"member": "Al", "note": "Its own record lists a doubt.", "RPBE": 0.239, "r²SCAN+rVV10": 0.261}, {"member": "Ti", "RPBE": 0.253}, {"member": "Cr", "note": "Its own record lists a doubt.", "RPBE": 0.452}, {"member": "Fe", "RPBE": 0.2, "r²SCAN+rVV10": 0.122}, {"member": "Co", "RPBE": 0.126, "r²SCAN+rVV10": 0.123}, {"member": "Ni", "RPBE": 0.194, "r²SCAN+rVV10": 0.053}, {"member": "Cu", "RPBE": 0.502, "r²SCAN+rVV10": 0.302}, {"member": "Zn", "RPBE": 0.663, "r²SCAN+rVV10": 0.468}, {"member": "Zr", "RPBE": 0.261, "r²SCAN+rVV10": 0.29}, {"member": "Nb", "note": "Its own record lists a doubt, and the adatom is only metastable on the surface.", "RPBE": 0.088, "r²SCAN+rVV10": 0.044}, {"member": "Mo", "note": "Its own record lists a doubt, and the adatom is only metastable on the surface.", "RPBE": -0.055, "r²SCAN+rVV10": 0.074}, {"member": "Ru", "note": "Its own record lists a doubt, and the adatom is only metastable on the surface.", "RPBE": -0.022, "r²SCAN+rVV10": -0.117}, {"member": "Pd", "RPBE": 0.365, "r²SCAN+rVV10": 0.145}, {"member": "Ag", "RPBE": 0.751, "r²SCAN+rVV10": 0.596}, {"member": "In", "note": "Its own record lists a doubt.", "RPBE": 0.748, "r²SCAN+rVV10": 0.576}, {"member": "Sn", "RPBE": 0.538, "r²SCAN+rVV10": 0.405}, {"member": "Sb", "RPBE": 0.333, "r²SCAN+rVV10": 0.175}, {"member": "Hf", "note": "Its own record lists a doubt, and the adatom is only metastable on the surface.", "RPBE": 0.173, "r²SCAN+rVV10": 0.251}, {"member": "Ta", "note": "Its own record lists a doubt, and the adatom is only metastable on the surface.", "RPBE": -0.063, "r²SCAN+rVV10": -0.045}, {"member": "Ir", "note": "Its own record lists a doubt, and the adatom is only metastable on the surface.", "RPBE": -0.221, "r²SCAN+rVV10": -0.388}, {"member": "Au", "RPBE": 0.59, "r²SCAN+rVV10": 0.372}, {"member": "Bi", "note": "Its own record lists a doubt.", "RPBE": 0.463, "r²SCAN+rVV10": 0.318}], "agreement": {"margin": 0.02, "r²SCAN+rVV10 against RPBE": {"on_each_member's_sign": {"agree": 19, "disagree": 1}, "on_each_pair's_order": {"agree": 167, "disagree": 15, "too_close_to_tell": 8}, "mean_difference": -0.0924, "mean_absolute_difference_as_percent_of_the_mean_size": 36.4, "mean_absolute_difference_in_changes_between_members_as_percent_of_their_mean_size": 36.5}}}]}